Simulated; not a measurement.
{"material": "amorphous Si₁O₁.₄₅N₀.₃₆ on Ga₂AsP", "family": "amorphous insulators on silicon, germanium and other cubic channels", "design": {"channel": "Ga2AsP", "host": "Si", "guest": null, "share": 0.2, "nitrogen": 0.2}, "what": "one periodic stack of amorphous Si₁O₁.₄₅N₀.₃₆ and Ga₂AsP(001), with two interfaces", "formula": "Ga48As20N20O84P20Si51", "method": "A stack is periodic, with two abrupt interfaces on Ga₂AsP(001), and has no native oxide, interlayer, hydrogen or fixed charge. Both of the channel's faces end in Ga. The insulator has just enough extra anions to take the electrons of the faces' cut bonds. The channel is an unstrained, ordered cell of eight atoms, and not a random alloy. The insulator was melted and quenched between the faces by the learned potential PET-MAD, with every mass set to 25 u, under restraints that keep the channel whole, its back bonds free of anions, the anions apart and the film unpolarised. Then r²SCAN relaxed it for up to about eight steps at one k-point, with the channel's inner planes held, and lined up the two sides by the potentials at their atoms. The insulator's edges are medians over 6 cells of the glass alone, which PET-MAD quenched and r²SCAN relaxed. They are from PBE0 with 1/ε∞ of exact exchange, in one snapshot of PET-MAD's zero-point and 300 K vibrations. The channel's edges are HSE06's at r²SCAN's lattice, with the valence edge raised as spin–orbit coupling raises r²SCAN's. The code is our DFT code, but for the channel's lattice and spin–orbit shift and the glass's ε∞, which are VASP's.", "check_against_measurements": {"summary": "This method failed its check, against internal photoemission from one group on 12 channels and photoemission from seven groups on silicon. Between channels, a change in the insulator's conduction edge over the channel's valence edge was 0.68 eV off (root mean square), where 0.5 was allowed and predicting no change gives 0.70. A change of insulator was 0.69 eV off for electrons, against 0.64, and 0.87 for holes, against 0.92. Without silica, both were about twice as far off as predicting no change. Against internal photoemission, the conduction edges of insulators other than silica lay 0.5 eV too low on silicon, on average, and 0.5 eV too high on germanium. Barriers for holes were 0.7 eV too high on average, and Al₂O₃'s and HfO₂'s on silicon 0.9 to 2.3 eV too high. Nine of the alloy channels weren't compared, SiGe among them. The channel's gap, which the barrier for electrons subtracts, is unchecked, as are the density, the permittivity and the bonds.", "properties": {}}, "caveats": ["The potential feels no long-range field, and it sets where the ions near the interface end up, and so the interface's dipole. Melting eight pairs again in r²SCAN moved their mean barriers by up to 0.7 eV, and the standard errors leave that out.", "A stack has a gap if r²SCAN gives it over 0.3 eV at its one k-point. The others are averaged in, and the mean is unsound if they are the majority.", "By our own rule, a cell is partly crystallised if its cations' strongest Bragg peak is over half a perfect crystal's. Glassy ones have 0.15 to 0.4 of it, and some lie between.", "The hybrid's gaps of these glasses can miss those of real films by about 2 eV either way. Silica's is 9.9 eV against a measured 8.9 (Afanas'ev and Stesmans, 2000)."], "this_stack": {"electron_barrier_ev": 3.921, "hole_barrier_ev": 1.668, "r2scan_gap_at_one_k_point_ev": 0.37}, "mean_of_all_stacks": {"electron_barrier_ev": 3.496, "hole_barrier_ev": 2.09, "percent_with_a_gap": 60.0}, "partly_crystallised": false, "strongest_bragg_peak_of_the_cations": 0.151, "mean_atom_of_the_channel_faces": {"bonds_to_insulator_anions": 1.688, "bonds_to_insulator_cations": 0.125, "bonds_along_the_face": 0.0, "share_with_under_four_bonds": 0.375}, "largest_force_left_ev_angstrom": 0.147, "quench_ps": 13.8, "structure_from_learned_potential": {"lattice_angstrom": [[11.115, 0.0, 0.0], [0.0, 11.115, 0.0], [0.0, 0.0, 32.489]], "sites_fractional": [["Ga", 0.0291, 0.9768, 0.4337], ["Ga", 0.2314, 0.256, 0.4328], ["Ga", 0.9794, 0.4913, 0.4264], ["Ga", 0.195, 0.6917, 0.4218], ["Ga", 0.5525, 0.0503, 0.4272], ["Ga", 0.7773, 0.2601, 0.4047], ["Ga", 0.5629, 0.5173, 0.4327], ["Ga", 0.7146, 0.7632, 0.4305], ["P", 0.1173, 0.3756, 0.3858], ["As", 0.3799, 0.1429, 0.3901], ["P", 0.1403, 0.87, 0.3854], ["As", 0.3816, 0.6131, 0.3923], ["P", 0.6388, 0.3914, 0.3779], ["As", 0.8926, 0.0945, 0.3814], ["P", 0.6161, 0.8874, 0.384], ["As", 0.8637, 0.6382, 0.3869], ["Ga", 0.0054, 0.2447, 0.3417], ["Ga", 0.2583, 0.0079, 0.3438], ["Ga", 0.0029, 0.7502, 0.3428], ["Ga", 0.2479, 0.4986, 0.3436], ["Ga", 0.5062, 0.2587, 0.3423], ["Ga", 0.7446, 0.9956, 0.3399], ["Ga", 0.4944, 0.7499, 0.3443], ["Ga", 0.7567, 0.5145, 0.3385], ["P", 0.125, 0.125, 0.2994], ["As", 0.375, 0.375, 0.2994], ["P", 0.125, 0.625, 0.2994], ["As", 0.375, 0.875, 0.2994], ["P", 0.625, 0.125, 0.2994], ["As", 0.875, 0.375, 0.2994], ["P", 0.625, 0.625, 0.2994], ["As", 0.875, 0.875, 0.2994], ["Ga", 0.0044, 0.0, 0.2566], ["Ga", 0.2456, 0.25, 0.2566], ["Ga", 0.0044, 0.5, 0.2566], ["Ga", 0.2456, 0.75, 0.2566], ["Ga", 0.5044, 0.0, 0.2566], ["Ga", 0.7456, 0.25, 0.2566], ["Ga", 0.5044, 0.5, 0.2566], ["Ga", 0.7456, 0.75, 0.2566], ["P", 0.125, 0.375, 0.2138], ["As", 0.375, 0.125, 0.2138], ["P", 0.125, 0.875, 0.2138], ["As", 0.375, 0.625, 0.2138], ["P", 0.625, 0.375, 0.2138], ["As", 0.875, 0.125, 0.2138], ["P", 0.625, 0.875, 0.2138], ["As", 0.875, 0.625, 0.2138], ["Ga", 0.0044, 0.25, 0.1711], ["Ga", 0.2456, 0.0, 0.1711], ["Ga", 0.0044, 0.75, 0.1711], ["Ga", 0.2456, 0.5, 0.1711], ["Ga", 0.5044, 0.25, 0.1711], ["Ga", 0.7456, 0.0, 0.1711], ["Ga", 0.5044, 0.75, 0.1711], ["Ga", 0.7456, 0.5, 0.1711], ["P", 0.125, 0.125, 0.1283], ["As", 0.375, 0.375, 0.1283], ["P", 0.125, 0.625, 0.1283], ["As", 0.375, 0.875, 0.1283], ["P", 0.625, 0.125, 0.1283], ["As", 0.875, 0.375, 0.1283], ["P", 0.625, 0.625, 0.1283], ["As", 0.875, 0.875, 0.1283], ["Ga", 0.0051, 0.0024, 0.0843], ["Ga", 0.2487, 0.2493, 0.0845], ["Ga", 0.0095, 0.4958, 0.0851], ["Ga", 0.2366, 0.7552, 0.0867], ["Ga", 0.5073, 0.9953, 0.0852], ["Ga", 0.7494, 0.2528, 0.0841], ["Ga", 0.5051, 0.4994, 0.0842], ["Ga", 0.7427, 0.7511, 0.0863], ["P", 0.1202, 0.3611, 0.0382], ["As", 0.384, 0.1288, 0.0419], ["P", 0.134, 0.882, 0.0396], ["As", 0.3692, 0.6333, 0.0456], ["P", 0.628, 0.3717, 0.0353], ["As", 0.8745, 0.127, 0.0404], ["P", 0.6109, 0.8567, 0.0439], ["As", 0.889, 0.6328, 0.0438], ["Ga", 0.0378, 0.1941, 0.9929], ["Ga", 0.2758, 0.0006, 0.9931], ["Ga", 0.9598, 0.8122, 0.0058], ["Ga", 0.2446, 0.5007, 0.0079], ["Ga", 0.5471, 0.1955, 0.9971], ["Ga", 0.7305, 0.9894, 0.0067], ["Ga", 0.4502, 0.7619, 0.9912], ["Ga", 0.7407, 0.5281, 0.0052], ["Si", 0.3952, 0.5367, 0.9324], ["Si", 0.0601, 0.5561, 0.7751], ["O", 0.8817, 0.1367, 0.4918], ["N", 0.5042, 0.1942, 0.6988], ["O", 0.8934, 0.6117, 0.8853], ["O", 0.9519, 0.6081, 0.7465], ["O", 0.6872, 0.2331, 0.7412], ["Si", 0.5339, 0.9588, 0.9399], ["Si", 0.2159, 0.0979, 0.5544], ["N", 0.2733, 0.3314, 0.4825], ["Si", 0.8138, 0.3295, 0.6476], ["Si", 0.0596, 0.3216, 0.9033], ["O", 0.935, 0.1056, 0.5993], ["O", 0.9741, 0.2626, 0.9431], ["Si", 0.1826, 0.3477, 0.525], ["O", 0.448, 0.9303, 0.8031], ["O", 0.6225, 0.7296, 0.5386], ["Si", 0.13, 0.5927, 0.569], ["N", 0.6161, 0.07, 0.9678], ["O", 0.2071, 0.8574, 0.6435], ["O", 0.9446, 0.3818, 0.6571], ["O", 0.0361, 0.7915, 0.6895], ["Si", 0.907, 0.9473, 0.8687], ["N", 0.8357, 0.0466, 0.9023], ["Si", 0.4702, 0.4686, 0.5751], ["O", 0.7347, 0.6308, 0.9638], ["Si", 0.7699, 0.2311, 0.4826], ["Si", 0.2727, 0.3106, 0.6121], ["O", 0.754, 0.8242, 0.7557], ["Si", 0.5409, 0.7386, 0.5818], ["O", 0.1851, 0.4859, 0.5405], ["O", 0.2602, 0.8537, 0.7607], ["O", 0.3835, 0.7077, 0.6635], ["Si", 0.986, 0.2284, 0.4742], ["Si", 0.385, 0.924, 0.7579], ["N", 0.878, 0.3251, 0.4506], ["O", 0.984, 0.0024, 0.6671], ["N", 0.8078, 0.1884, 0.6691], ["O", 0.6072, 0.2172, 0.6356], ["O", 0.397, 0.2964, 0.8619], ["O", 0.0618, 0.4649, 0.8973], ["Si", 0.6393, 0.9288, 0.6406], ["O", 0.4148, 0.3833, 0.9359], ["O", 0.5053, 0.5833, 0.8121], ["O", 0.0867, 0.1462, 0.4494], ["O", 0.4914, 0.7678, 0.8613], ["Si", 0.2311, 0.3556, 0.7669], ["O", 0.3305, 0.452, 0.7822], ["Si", 0.7188, 0.3893, 0.5606], ["O", 0.3514, 0.2066, 0.6338], ["O", 0.4629, 0.8438, 0.7262], ["O", 0.8819, 0.9282, 0.8197], ["O", 0.0485, 0.3125, 0.508], ["O", 0.266, 0.5485, 0.9558], ["O", 0.2838, 0.0248, 0.5903], ["Si", 0.7905, 0.9104, 0.9301], ["Si", 0.4245, 0.6486, 0.8464], ["O", 0.8298, 0.7016, 0.6886], ["O", 0.264, 0.9056, 0.8893], ["O", 0.363, 0.4208, 0.6027], ["Si", 0.7084, 0.64, 0.5117], ["Si", 0.3481, 0.0277, 0.8867], ["N", 0.2171, 0.2515, 0.5654], ["O", 0.8503, 0.8313, 0.8933], ["O", 0.678, 0.8995, 0.6874], ["Si", 0.7255, 0.3456, 0.8548], ["N", 0.995, 0.8616, 0.4762], ["N", 0.4046, 0.8146, 0.5882], ["N", 0.7493, 0.2883, 0.9005], ["O", 0.7421, 0.5181, 0.5363], ["O", 0.1034, 0.4229, 0.7602], ["O", 0.4923, 0.0029, 0.4748], ["O", 0.0471, 0.9513, 0.8805], ["Si", 0.4406, 0.0804, 0.512], ["O", 0.3051, 0.6935, 0.8236], ["O", 0.785, 0.7055, 0.8217], ["Si", 0.5984, 0.2817, 0.7769], ["Si", 0.8695, 0.0736, 0.6441], ["Si", 0.6336, 0.6878, 0.9329], ["O", 0.5624, 0.418, 0.7615], ["Si", 0.0518, 0.4639, 0.6424], ["N", 0.4957, 0.9877, 0.8875], ["O", 0.1991, 0.295, 0.9101], ["N", 0.6586, 0.6287, 0.4619], ["O", 0.8658, 0.9371, 0.5431], ["Si", 0.0301, 0.5902, 0.8738], ["O", 0.6778, 0.1763, 0.4478], ["O", 0.0859, 0.037, 0.5453], ["O", 0.3544, 0.1386, 0.9219], ["O", 0.2837, 0.2796, 0.7278], ["O", 0.5052, 0.6009, 0.5902], ["O", 0.4333, 0.4607, 0.5266], ["O", 0.4926, 0.0204, 0.5534], ["Si", 0.0614, 0.8834, 0.6519], ["Si", 0.4185, 0.967, 0.5927], ["N", 0.6447, 0.8476, 0.9355], ["O", 0.1108, 0.7076, 0.8892], ["O", 0.75, 0.8902, 0.4676], ["O", 0.1238, 0.8269, 0.8222], ["O", 0.0436, 0.5643, 0.8245], ["O", 0.0296, 0.5283, 0.5973], ["O", 0.3466, 0.0493, 0.7373], ["Si", 0.8653, 0.1984, 0.9037], ["O", 0.0743, 0.6904, 0.5361], ["Si", 0.016, 0.7131, 0.4912], ["O", 0.3844, 0.5604, 0.8834], ["O", 0.1637, 0.6512, 0.7631], ["N", 0.4965, 0.6399, 0.9515], ["Si", 0.1411, 0.8439, 0.8714], ["O", 0.5862, 0.3858, 0.5786], ["O", 0.2245, 0.2615, 0.8049], ["O", 0.8082, 0.3573, 0.5971], ["O", 0.608, 0.6851, 0.7013], ["O", 0.4204, 0.6042, 0.7349], ["O", 0.9803, 0.2384, 0.8718], ["N", 0.7582, 0.4717, 0.834], ["O", 0.8528, 0.7128, 0.5065], ["O", 0.0519, 0.5731, 0.6749], ["N", 0.4047, 0.9102, 0.967], ["O", 0.6617, 0.6334, 0.8882], ["Si", 0.6596, 0.2413, 0.6897], ["Si", 0.9734, 0.9881, 0.5732], ["Si", 0.4226, 0.3496, 0.4941], ["Si", 0.2135, 0.7553, 0.7922], ["O", 0.7043, 0.3821, 0.6759], ["O", 0.6611, 0.9073, 0.8281], ["Si", 0.4653, 0.7111, 0.7055], ["Si", 0.773, 0.602, 0.8568], ["O", 0.6597, 0.2594, 0.8215], ["O", 0.151, 0.093, 0.9744], ["O", 0.3119, 0.0883, 0.8433], ["Si", 0.398, 0.1856, 0.7353], ["Si", 0.7708, 0.839, 0.805], ["O", 0.0119, 0.8762, 0.6034], ["Si", 0.3436, 0.2817, 0.9082], ["Si", 0.4836, 0.1565, 0.6491], ["O", 0.1689, 0.3763, 0.6391], ["O", 0.7222, 0.2906, 0.5232], ["Si", 0.4583, 0.5133, 0.7716], ["O", 0.4763, 0.2221, 0.5109], ["O", 0.4991, 0.3832, 0.4543], ["N", 0.5004, 0.0043, 0.6352], ["Si", 0.8568, 0.8714, 0.4996], ["N", 0.8572, 0.9067, 0.9768], ["O", 0.2267, 0.656, 0.5992], ["O", 0.7621, 0.9894, 0.6243], ["Si", 0.5261, 0.8999, 0.8446], ["Si", 0.3539, 0.2148, 0.8227], ["N", 0.4576, 0.2134, 0.7834], ["Si", 0.3022, 0.7579, 0.6252], ["O", 0.629, 0.8032, 0.6143], ["Si", 0.9674, 0.6667, 0.7006], ["Si", 0.7198, 0.7758, 0.7099], ["N", 0.0733, 0.6191, 0.4546], ["O", 0.2931, 0.0741, 0.5122]]}, "structure_after_r2scan": {"lattice_angstrom": [[11.115, 0.0, 0.0], [0.0, 11.115, 0.0], [0.0, 0.0, 32.489]], "sites_fractional": [["Ga", 0.024, 0.9769, 0.4351], ["Ga", 0.2296, 0.2535, 0.4343], ["Ga", 0.9778, 0.4898, 0.4277], ["Ga", 0.1924, 0.6919, 0.423], ["Ga", 0.5522, 0.0495, 0.4293], ["Ga", 0.7745, 0.261, 0.4066], ["Ga", 0.5594, 0.5148, 0.434], ["Ga", 0.7108, 0.7611, 0.4322], ["P", 0.1162, 0.3743, 0.3866], ["As", 0.3791, 0.1415, 0.3911], ["P", 0.1369, 0.8699, 0.3864], ["As", 0.3786, 0.6129, 0.3931], ["P", 0.6366, 0.3909, 0.3787], ["As", 0.8891, 0.0956, 0.3824], ["P", 0.6145, 0.8864, 0.3849], ["As", 0.8613, 0.6377, 0.388], ["Ga", 0.0047, 0.2443, 0.3421], ["Ga", 0.2568, 0.0063, 0.3445], ["Ga", 0.0024, 0.7495, 0.3435], ["Ga", 0.2467, 0.4982, 0.344], ["Ga", 0.5046, 0.2568, 0.3428], ["Ga", 0.7429, 0.9943, 0.3405], ["Ga", 0.4934, 0.7488, 0.3447], ["Ga", 0.7553, 0.5131, 0.3389], ["P", 0.125, 0.125, 0.2994], ["As", 0.375, 0.375, 0.2994], ["P", 0.125, 0.625, 0.2994], ["As", 0.375, 0.875, 0.2994], ["P", 0.625, 0.125, 0.2994], ["As", 0.875, 0.375, 0.2994], ["P", 0.625, 0.625, 0.2994], ["As", 0.875, 0.875, 0.2994], ["Ga", 0.0044, 0.0, 0.2566], ["Ga", 0.2456, 0.25, 0.2566], ["Ga", 0.0044, 0.5, 0.2566], ["Ga", 0.2456, 0.75, 0.2566], ["Ga", 0.5044, 0.0, 0.2566], ["Ga", 0.7456, 0.25, 0.2566], ["Ga", 0.5044, 0.5, 0.2566], ["Ga", 0.7456, 0.75, 0.2566], ["P", 0.125, 0.375, 0.2138], ["As", 0.375, 0.125, 0.2138], ["P", 0.125, 0.875, 0.2138], ["As", 0.375, 0.625, 0.2138], ["P", 0.625, 0.375, 0.2138], ["As", 0.875, 0.125, 0.2138], ["P", 0.625, 0.875, 0.2138], ["As", 0.875, 0.625, 0.2138], ["Ga", 0.0044, 0.25, 0.1711], ["Ga", 0.2456, 0.0, 0.1711], ["Ga", 0.0044, 0.75, 0.1711], ["Ga", 0.2456, 0.5, 0.1711], ["Ga", 0.5044, 0.25, 0.1711], ["Ga", 0.7456, 0.0, 0.1711], ["Ga", 0.5044, 0.75, 0.1711], ["Ga", 0.7456, 0.5, 0.1711], ["P", 0.125, 0.125, 0.1283], ["As", 0.375, 0.375, 0.1283], ["P", 0.125, 0.625, 0.1283], ["As", 0.375, 0.875, 0.1283], ["P", 0.625, 0.125, 0.1283], ["As", 0.875, 0.375, 0.1283], ["P", 0.625, 0.625, 0.1283], ["As", 0.875, 0.875, 0.1283], ["Ga", 0.004, 0.003, 0.0842], ["Ga", 0.2487, 0.2483, 0.0841], ["Ga", 0.0097, 0.495, 0.085], ["Ga", 0.2362, 0.754, 0.0868], ["Ga", 0.5076, 0.9945, 0.085], ["Ga", 0.7484, 0.2518, 0.0842], ["Ga", 0.5057, 0.4976, 0.0841], ["Ga", 0.7429, 0.7496, 0.0859], ["P", 0.1158, 0.3566, 0.0387], ["As", 0.3808, 0.1245, 0.0419], ["P", 0.1316, 0.8804, 0.0405], ["As", 0.3662, 0.6282, 0.0462], ["P", 0.6243, 0.3676, 0.0359], ["As", 0.8684, 0.1226, 0.0406], ["P", 0.6058, 0.8509, 0.0444], ["As", 0.8877, 0.6292, 0.0433], ["Ga", 0.0302, 0.1906, 0.9935], ["Ga", 0.2718, 0.9959, 0.9932], ["Ga", 0.9568, 0.8112, 0.0066], ["Ga", 0.2405, 0.495, 0.0081], ["Ga", 0.5409, 0.1923, 0.9963], ["Ga", 0.7233, 0.9844, 0.007], ["Ga", 0.442, 0.7532, 0.9906], ["Ga", 0.7386, 0.5213, 0.0054], ["Si", 0.3888, 0.527, 0.9324], ["Si", 0.0529, 0.5461, 0.7747], ["O", 0.88, 0.1357, 0.4933], ["N", 0.4958, 0.1893, 0.7005], ["O", 0.8849, 0.5958, 0.8863], ["O", 0.9484, 0.6037, 0.7459], ["O", 0.6783, 0.2225, 0.7425], ["Si", 0.5271, 0.9518, 0.9401], ["Si", 0.211, 0.0948, 0.5556], ["N", 0.2711, 0.3287, 0.4838], ["Si", 0.8086, 0.332, 0.6509], ["Si", 0.0513, 0.3098, 0.9037], ["O", 0.9269, 0.1043, 0.6001], ["O", 0.9651, 0.2547, 0.9438], ["Si", 0.1796, 0.3452, 0.5262], ["O", 0.4352, 0.9186, 0.8049], ["O", 0.6175, 0.7273, 0.5396], ["Si", 0.1244, 0.5897, 0.5697], ["N", 0.6076, 0.0629, 0.969], ["O", 0.2017, 0.8535, 0.645], ["O", 0.936, 0.3917, 0.6613], ["O", 0.0272, 0.7937, 0.6912], ["Si", 0.8992, 0.9341, 0.8696], ["N", 0.8292, 0.0349, 0.9031], ["Si", 0.466, 0.4651, 0.5766], ["O", 0.7263, 0.6303, 0.9666], ["Si", 0.7681, 0.231, 0.4846], ["Si", 0.267, 0.3083, 0.6132], ["O", 0.7466, 0.809, 0.7564], ["Si", 0.5356, 0.7358, 0.5828], ["O", 0.1818, 0.4833, 0.5417], ["O", 0.2499, 0.8448, 0.762], ["O", 0.3774, 0.7015, 0.6638], ["Si", 0.983, 0.2279, 0.4751], ["Si", 0.3772, 0.9103, 0.759], ["N", 0.8738, 0.3244, 0.4524], ["O", 0.9841, 0.0055, 0.6677], ["N", 0.8054, 0.1896, 0.6709], ["O", 0.6025, 0.2115, 0.638], ["O", 0.3862, 0.2845, 0.8637], ["O", 0.0569, 0.4524, 0.8966], ["Si", 0.6333, 0.9248, 0.6423], ["O", 0.4044, 0.3728, 0.9377], ["O", 0.4911, 0.5802, 0.8102], ["O", 0.0832, 0.1462, 0.45], ["O", 0.4855, 0.7562, 0.863], ["Si", 0.2207, 0.3435, 0.7678], ["O", 0.3201, 0.4403, 0.783], ["Si", 0.7148, 0.3874, 0.5631], ["O", 0.3463, 0.2049, 0.635], ["O", 0.456, 0.8238, 0.7298], ["O", 0.8727, 0.9153, 0.8209], ["O", 0.0458, 0.312, 0.5086], ["O", 0.2602, 0.5439, 0.9563], ["O", 0.2786, 0.0214, 0.5916], ["Si", 0.7843, 0.9013, 0.9311], ["Si", 0.415, 0.6402, 0.8466], ["O", 0.8246, 0.6956, 0.688], ["O", 0.2551, 0.8926, 0.8905], ["O", 0.3572, 0.4189, 0.604], ["Si", 0.7038, 0.6374, 0.5131], ["Si", 0.3384, 0.0153, 0.8876], ["N", 0.2129, 0.2485, 0.5666], ["O", 0.8426, 0.819, 0.8951], ["O", 0.6662, 0.8894, 0.6892], ["Si", 0.7142, 0.3328, 0.8558], ["N", 0.9905, 0.8602, 0.4771], ["N", 0.399, 0.811, 0.5892], ["N", 0.7416, 0.2776, 0.9017], ["O", 0.7369, 0.5163, 0.5383], ["O", 0.0939, 0.4119, 0.7604], ["O", 0.4855, 0.9983, 0.4755], ["O", 0.0388, 0.9369, 0.8822], ["Si", 0.4352, 0.0765, 0.513], ["O", 0.2923, 0.691, 0.8276], ["O", 0.777, 0.6942, 0.8235], ["Si", 0.5892, 0.268, 0.7786], ["Si", 0.8659, 0.074, 0.6457], ["Si", 0.6263, 0.6808, 0.9337], ["O", 0.5526, 0.4044, 0.7642], ["Si", 0.0467, 0.4643, 0.6433], ["N", 0.4866, 0.9772, 0.8881], ["O", 0.1894, 0.2815, 0.9132], ["N", 0.6555, 0.6258, 0.463], ["O", 0.8602, 0.9342, 0.5444], ["Si", 0.0211, 0.5773, 0.8733], ["O", 0.6754, 0.1761, 0.45], ["O", 0.0805, 0.0344, 0.5469], ["O", 0.346, 0.1257, 0.9238], ["O", 0.2725, 0.2642, 0.7295], ["O", 0.5015, 0.5977, 0.5914], ["O", 0.4311, 0.4563, 0.528], ["O", 0.4871, 0.0167, 0.5544], ["Si", 0.0566, 0.8832, 0.6531], ["Si", 0.4133, 0.9636, 0.5938], ["N", 0.6377, 0.8405, 0.9373], ["O", 0.1015, 0.6942, 0.8894], ["O", 0.7453, 0.8893, 0.4687], ["O", 0.11, 0.8163, 0.8225], ["O", 0.0311, 0.5534, 0.8239], ["O", 0.0233, 0.5252, 0.5978], ["O", 0.3442, 0.0351, 0.7371], ["Si", 0.8565, 0.1871, 0.9036], ["O", 0.0681, 0.6865, 0.5366], ["Si", 0.011, 0.7114, 0.4918], ["O", 0.38, 0.5479, 0.8833], ["O", 0.1615, 0.6377, 0.7647], ["N", 0.4893, 0.6308, 0.952], ["Si", 0.1326, 0.8303, 0.8716], ["O", 0.5815, 0.3817, 0.5807], ["O", 0.2135, 0.2525, 0.8068], ["O", 0.8033, 0.36, 0.6004], ["O", 0.6021, 0.6723, 0.7011], ["O", 0.413, 0.5842, 0.7324], ["O", 0.9729, 0.2253, 0.8725], ["N", 0.7422, 0.4596, 0.8352], ["O", 0.8479, 0.7108, 0.5071], ["O", 0.0541, 0.5776, 0.6744], ["N", 0.3992, 0.9033, 0.9684], ["O", 0.6556, 0.6221, 0.8901], ["Si", 0.6522, 0.2371, 0.691], ["Si", 0.9672, 0.9864, 0.5746], ["Si", 0.4202, 0.3456, 0.4952], ["Si", 0.2035, 0.7461, 0.7933], ["O", 0.6956, 0.3792, 0.6787], ["O", 0.6517, 0.8948, 0.8282], ["Si", 0.4591, 0.6964, 0.7056], ["Si", 0.7638, 0.589, 0.8578], ["O", 0.65, 0.2429, 0.8233], ["O", 0.142, 0.0857, 0.9776], ["O", 0.2988, 0.0782, 0.8452], ["Si", 0.3894, 0.1736, 0.7367], ["Si", 0.7621, 0.8262, 0.8056], ["O", 0.0052, 0.8748, 0.605], ["Si", 0.3337, 0.2694, 0.9098], ["Si", 0.4772, 0.1523, 0.6506], ["O", 0.1607, 0.3723, 0.6398], ["O", 0.7225, 0.2884, 0.5259], ["Si", 0.4477, 0.5005, 0.7713], ["O", 0.4734, 0.2176, 0.5117], ["O", 0.4974, 0.3803, 0.4556], ["N", 0.4944, 0.0002, 0.6367], ["Si", 0.8523, 0.8702, 0.5006], ["N", 0.8507, 0.9015, 0.9781], ["O", 0.2205, 0.653, 0.5999], ["O", 0.758, 0.9864, 0.6285], ["Si", 0.5174, 0.8886, 0.8453], ["Si", 0.3427, 0.2037, 0.8241], ["N", 0.4471, 0.2003, 0.7852], ["Si", 0.2961, 0.7544, 0.6259], ["O", 0.6244, 0.8011, 0.6149], ["Si", 0.9632, 0.6652, 0.7004], ["Si", 0.7122, 0.7648, 0.71], ["N", 0.0691, 0.6191, 0.455], ["O", 0.2877, 0.0708, 0.5133]]}, "definitions": "The barrier for holes is the channel's valence edge less the insulator's, and that for electrons is the insulator's conduction edge less the channel's. By our own rule, the glass's valence edge passes over one filled level for every 20 anions, which in oxides usually puts it 0.2 to 0.7 eV under the highest, and with nitrogen can put it further. Its conduction edge passes over up to as many empty levels that are spread over fewer than ten atoms.", "run_times": ["r²SCAN and HSE06 on the channel's crystal in our DFT code (8 atoms): 49 s on 16 vCPUs (AMD EPYC).", "melt, quench and vibrations of the glass with PET-MAD, 6 runs (121 atoms): 1,526 to 1,768 s each on 4 vCPUs (Intel Xeon).", "r²SCAN relaxation of the glass in our DFT code, 6 runs (121 atoms): 119 to 493 s each on 16 vCPUs (AMD EPYC, Intel Xeon).", "levels of the glass in our DFT code, once with HSE06 and twice with dielectric-dependent PBE0, 6 runs (121 atoms): 172 to 542 s each on 16 vCPUs (AMD EPYC, Intel Xeon).", "melt and quench of the insulator on the channel with PET-MAD, 10 runs (243 atoms): 580 to 2,137 s each on 16 vCPUs (AMD EPYC, Intel Xeon).", "r²SCAN relaxation of the stack in our DFT code, 10 runs (243 atoms): 220 to 588 s each on 16 vCPUs (AMD EPYC, Intel Xeon)."]}